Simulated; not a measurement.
{"formula": "NiRhTeO6", "space_group": "P4_2nm", "property": "refractive index and optical absorption", "method": {"name": "r²SCAN+U by independent particles, moved to HSE06's gap, without excitons, local fields, phonons or spin–orbit coupling", "program": "dft", "known_error": "We have no test on magnets, and in our tests on 54 other crystals with direct gaps over 1.2 eV, it missed the refractive index measured below the gap by 3% on average."}, "notes": ["Spin–orbit coupling, which is left out, may change the gap and this spectrum.", "The onsets share the error of HSE06's gap. In our tests on 44 magnetic insulators of 3d metals, HSE06 missed the measured gap, mostly an edge of absorption, by 0.7 eV on average, and was usually too wide.", "The remaining notes are on the crystal's structure and ground state.", "The magnetic orders were compared without spin–orbit coupling, which is strong on Rh, and can change which is lowest.", "r²SCAN+U can choose the wrong magnetic order, or give one to a crystal that really has none."], "caution": "Some of these results are doubtful; see the notes after them.", "values": {"refractive_index_at_long_wavelengths": 2.77, "electronic_permittivity": 7.65, "refractive_index_at_589_nm": 1.9, "refractive_index_at_589_nm_by_polarisation": {"across c": 2.03, "along c": 1.61}, "birefringence_at_long_wavelengths": 0.192, "birefringence_at_589_nm": 0.421, "abbe_number": null, "onset_of_direct_absorption_at_1_per_μm_eV": 1.57, "onset_above_band_gap_eV": 0.07, "onset_of_direct_absorption_at_10_per_μm_eV": 1.59, "direct_absorption_at_589_nm_per_μm": 11, "efficiency_of_an_ideal_solar_cell_0.5_μm_thick_by_direct_absorption_percent": 29.0}, "structure": {"cell": {"a": 4.571, "c": 9.202}, "sites": [["Ni", "2a", 0, 0, 0], ["Rh", "2a", 0, 0, 0.3333], ["Te", "2a", 0, 0, 0.667], ["O", "4c", 0.1907, 0.1907, 0.5031], ["O", "4c", 0.1962, 0.1962, 0.8298], ["O", "4c", 0.2003, 0.2003, 0.1677]], "relaxed_in": "r²SCAN+U (U = 2.4 eV on Ni)", "starting_structure": "a calculated one from the Alexandria database"}, "ground_state": {"method": "r²SCAN+U", "program": "dft", "energy_above_hull_meV_per_atom": 20, "magnetic_order": "ferromagnetic", "kind_of_order_is_decided_in_this_method": false}, "notes_on_the_results": {"notes": ["Every transition is moved up by 1.33 eV, which makes the least direct gap 1.57 eV, as in HSE06. The band gap in HSE06 is 1.50 eV, and without phonons nothing is absorbed between the two.", "The transition across r²SCAN+U's least direct gap, at Γ, is weak: its Kane energy 2|p|²/m is 0.10 eV, as a mean over polarisations (0.14 across c and 0.00 along c). That is summed over the 2 transitions within about 0.03 eV of the lowest. The first transition at that point whose mean Kane energy is 1 eV or more lies 2.62 eV higher. But absorption is strong just above that gap, so the transition across the least direct gap doesn't describe the edge.", "The polarisations' onsets lie close together: their spread, from where one reaches 1 per μm to where all do, is 0.03 eV.", "Up to 9 eV, the mean ε₂, smoothed, has peaks of 10 at 1.8 eV, 4.9 at 2.8 eV, 4.9 at 4.4 eV and 5.8 at 6.4 eV.", "Light of 589 nm lies above the direct gap, so the index there is the real part of a complex one, which we haven't tested and which can change fast with the wavelength. The mean index rises by 0.8442 from 656 to 486 nm, for an Abbe number of 1.1, which doesn't count, since the crystal absorbs at or near those wavelengths.", "Sunlight (AM1.5G) offers 28.9 mA/cm² above the band gap of 1.50 eV, of which a film 500 nm thick on a mirror, with no reflection at its front, absorbs 26.2 by direct transitions. With only the radiative loss of a perfect absorber with that gap, a film's efficiency would be 29.0%. That is as uncertain as the absorption near the edge.", "The shift exceeds the gap that it corrects, so the strength of the absorption near the edge is uncertain. Where that absorption is strong, the index is uncertain too, even at long wavelengths. In a magnet one shift for all transitions is crude, and those within an ion's own shell, which colour many such crystals, are missing. If p, d or f levels of Te form a band edge, spin–orbit coupling mixes them, which can brighten a weak or forbidden transition, though not one that parity forbids.", "HSE06 can hold up moments and open a false gap in a compound of a 4d or 5d metal that is really a metal, as many ruthenates and molybdates are.", "The remaining notes are on the crystal's structure and ground state.", "The magnetic order is undecided, since the lowest states are too close to rank with confidence.", "The gap depends on the order: in r²SCAN+U and on the same k-points, another state, with opposed spins and no net moment, has a gap that is 0.07 eV wider.", "The crystal has moments on Rh, which has no U, and in our tests on such compounds so narrow a gap in r²SCAN+U was typically a seventh of HSE06's."]}, "run_times": {"this_property": ["HSE06 single point with band energies (18 atoms, 75 k-points, bands at 8 k-points, spin-polarised): 82 s on 16 vCPUs (AMD EPYC).", "r²SCAN+U single point with independent-particle optics, 2 runs (18 atoms, 200 k-points, spin-polarised): 2.5 min (1 k-point for the optics, 41 empty bands) and 25 min (66 empty bands) on 4 vCPUs (AMD EPYC).", "Together these used 2.2 vCPU-hours."]}}